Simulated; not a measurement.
{"formula": "GdCuS2", "space_group": "P2_1/c", "property": "orbital make-up of the electronic states", "method": {"name": "r²SCAN, with Löwdin's projections of the states", "program": "our DFT code", "known_error": "In our tests on 61 crystals, our DFT code and VASP agreed within 0.05 eV on a centre and 1 point on a share nine times in ten, but another choice of orbitals often changes a share by 10 to 60% of itself, and typically moves a centre by 0.1 eV, or by 0.3 for an early metal's d and 0.7 for a metal's p."}, "notes": ["Our DFT code projects the states on free atoms' orbitals, made orthogonal by Löwdin's method, and our own script averages over energy, so counts and shares are approximate.", "A shell's centre is the mean energy of the middle 80% of its filled states, over all its element's atoms, and its marks are the means around their 10% and 90% points. Its count includes its share of the bonds, so a formally empty shell has one too.", "r²SCAN puts Gd's filled 4f states about 3 eV too high, and its empty ones too low.", "Energies are from the valence-band top, and states are counted down to −12 eV, or −17 for Gd 5d and S 3p. A shell may have gaps between its marks, so its centre is a mean and needn't be a level. Weight in a distant band can pull a mark far out, and the centre too.", "The shares of the highest filled and the lowest empty state are means over any states that are degenerate with them. Those within 0.3 eV can differ, since a flatter band nearby can outweigh that state.", "The rest of the states lies in shells that aren't named, such as most elements' outer s, or in no orbital, as between the atoms. Most metals' empty p shells aren't projected on, so their neighbours' counts and shares take in part of that weight.", "The d shell of Gd is wide enough to take in part of the neighbours' states, so its weight in the filled states can be too high.", "These states are calculated without spin–orbit coupling, which would split Gd 4f.", "The remaining notes are on the crystal's structure and ground state.", "The gap in r²SCAN is typically 20 to 30% too narrow, by our tests.", "r²SCAN can choose the wrong magnetic order, or give one to a crystal that really has none."], "caution": "The crystal's structure or ground state is in some doubt; see the notes after the results.", "structure": {"cell": {"a": 6.417, "b": 7.047, "c": 6.761, "beta": 97.59}, "sites": [["Gd", "4e", 0.1924, 0.0505, 0.3019], ["Cu", "4e", 0.4188, 0.6579, 0.4464], ["S", "4e", 0.0789, 0.7268, 0.4975], ["S", "4e", 0.412, 0.1153, 0.7209]], "relaxed_in": "r²SCAN", "starting_structure": "a measured one from the Crystallography Open Database"}, "values": {"filled_shells": {"Gd 5d": {"electrons_per_atom": 1.9, "centre_eV": null, "lower_mark_eV": null, "upper_mark_eV": -1.2}, "Gd 4f": {"electrons_per_atom": 7.1, "centre_eV": -5.06, "lower_mark_eV": -5.1, "upper_mark_eV": -4.9}, "Cu 3d": {"electrons_per_atom": 9.7, "centre_eV": -2.12, "lower_mark_eV": -3.9, "upper_mark_eV": -0.9}, "S 3p": {"electrons_per_atom": 4.8, "centre_eV": -3.33, "lower_mark_eV": -5.3, "upper_mark_eV": -0.9}}, "shares_within_0.3_eV_of_the_valence_band_top_percent": {"S 3p": 49, "Cu 3d": 41, "Gd 5d": 4, "Gd 4f": 2, "the rest": 3}, "shares_within_0.3_eV_of_the_conduction_band_bottom_percent": {"Gd 4f": 40, "Gd 5d": 36, "S 3p": 5, "Cu 3d": 3, "the rest": 16}, "shares_of_the_highest_filled_state_percent": {"S 3p": 60, "Cu 3d": 34, "Gd 5d": 2, "Gd 4f": 2, "the rest": 2}, "shares_of_the_lowest_empty_state_percent": {"Gd 5d": 52, "Gd 4f": 8, "S 3p": 6, "Cu 3d": 5, "the rest": 30}}, "ground_state": {"method": "r²SCAN", "program": "our DFT code", "energy_above_hull_meV_per_atom": 0, "magnetic_order": "antiferromagnetic", "kind_of_order_is_decided_in_this_method": false}, "notes_on_the_results": {"notes": ["Part of Gd 5d lies far down, among the s bands, which pull its lower mark down to −12.6 eV, and can pull its centre too, which comes out at −4.27 eV, so neither is given as a value.", "The remaining notes are on the crystal's structure and ground state.", "Learned potentials relaxed some other structures of this formula and put them higher, and DFT didn't calculate them, so one may still be lower.", "The magnetic order is undecided, since the lowest states are too close to rank with confidence.", "The gap depends on the order: in r²SCAN and on the same k-points, another state, with a net moment of 3.5 μB per formula unit, has a gap that is 0.09 eV narrower."]}, "run_times": {"this_property": ["Our DFT code, r²SCAN single point with density of states (16 atoms, 4×4×4 k-mesh, 648-point k-mesh for the density of states, spin-polarised): 2.8 min on 16 vCPUs (AMD EPYC)."]}}